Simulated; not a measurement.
{"formula": "Zn2Sn2AsP3", "space_group": "C2", "property": "infrared spectrum", "method": {"name": "r²SCAN, from the harmonic vibrations at Γ and the Born charges", "program": "dft", "known_error": "In our tests of r²SCAN on 200 measured infrared and Raman lines of 41 crystals, half of the frequencies were within 1.6% and nine in ten within 7%, soft ones worst, but no intensity was compared with a measurement."}, "notes": ["By symmetry, the optical modes are 10A + 11B, seen in both Raman and infrared spectra.", "The lines are at their harmonic, transverse frequencies. Stability away from Γ wasn't calculated. Only some are described one by one, mostly the strongest. Intensities are areas, averaged over directions and for a mole of the formula as it's written. A relative one has the largest as 100. Brackets give the direction of the field that is absorbed. Only the main shares of the kinetic energy are given. A line with no motion named may still stretch bonds.", "The values leave out spin–orbit coupling."], "structure": {"cell": {"a": 12.779, "b": 5.695, "c": 5.709, "beta": 116.54}, "sites": [["Zn", "4c", 0.1292, 0, 0.8696], ["Sn", "4c", 0.1258, 0.5119, 0.3793], ["As", "2a", 0, 0.2292, 0], ["P", "2b", 0, 0.7795, 0.5], ["P", "4c", 0.2501, 0.258, 0.7694]], "relaxed_in": "r²SCAN", "starting_structure": "a calculated one from the Open Quantum Materials Database"}, "values": {"infrared_active_lines": 21, "strongest_line_cm-1": 316, "its_intensity_km_per_mol": 608, "total_intensity_km_per_mol": 2171, "highest_polar_longitudinal_frequency_cm-1": 352, "lines": [{"frequency_cm-1": 79, "symmetry": "B (⊥ b)", "relative_intensity": 0, "raman_active": true, "kinetic_energy": "Sn 43%, Zn 34%"}, {"frequency_cm-1": 220, "symmetry": "B (⊥ b)", "relative_intensity": 15, "raman_active": true, "kinetic_energy": "As 66%, Zn 29%", "motion": "stretches Zn–As"}, {"frequency_cm-1": 227, "symmetry": "B (⊥ b)", "relative_intensity": 14, "raman_active": true, "kinetic_energy": "As 69%, Sn 26%"}, {"frequency_cm-1": 303, "symmetry": "B (⊥ b)", "relative_intensity": 32, "raman_active": true, "kinetic_energy": "P 91%", "motion": "stretches Zn–P"}, {"frequency_cm-1": 307, "symmetry": "A (∥ b)", "relative_intensity": 65, "raman_active": true, "kinetic_energy": "P 84%", "motion": "stretches Zn–P"}, {"frequency_cm-1": 316, "symmetry": "B (⊥ b)", "relative_intensity": 100, "raman_active": true, "kinetic_energy": "P 78%, Zn 17%", "motion": "stretches Zn–P"}, {"frequency_cm-1": 319, "symmetry": "B (⊥ b)", "relative_intensity": 56, "raman_active": true, "kinetic_energy": "P 80%", "motion": "stretches Zn–P"}, {"frequency_cm-1": 328, "symmetry": "A (∥ b)", "relative_intensity": 23, "raman_active": true, "kinetic_energy": "P 85%"}, {"frequency_cm-1": 342, "symmetry": "A (∥ b)", "relative_intensity": 10, "raman_active": true, "kinetic_energy": "P 87%", "motion": "stretches Zn–P"}, {"frequency_cm-1": 344, "symmetry": "B (⊥ b)", "relative_intensity": 17, "raman_active": true, "kinetic_energy": "P 87%"}], "all_absorbing_lines_cm-1": [79, 81, 98, 101, 108, 114, 171, 172, 200, 220, 223, 227, 303, 307, 309, 316, 319, 328, 333, 342, 344], "their_relative_intensities": [0, 0, 1, 0, 0, 0, 2, 1, 0, 15, 9, 14, 32, 65, 9, 100, 56, 23, 4, 10, 17]}, "ground_state": {"method": "r²SCAN", "program": "dft", "energy_above_hull_meV_per_atom": 3, "magnetic_order": "none"}, "notes_on_the_results": {"notes": ["The Born charges, as means over directions and each element's atoms, are 1.77 for Zn, 2.53 for Sn, −1.87 for As and −2.24 for P.", "The remaining notes are on the crystal's structure and ground state.", "At its size, the gap in r²SCAN is typically 20 to 40% too narrow, by our tests, and can be under half the real one."]}, "run_times": {"this_property": ["r²SCAN DFPT Γ-point phonons, permittivity and Born charges with their ground state (8 atoms, 128 k-points, 1,344-point k-mesh for the field's response in a reduced basis): 13 min on 16 vCPUs (AMD EPYC)."]}}